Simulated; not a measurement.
{"material": "AlN with B on 16.7% of the cation sites, with the dopants in quasi-random arrangement 4, stress-free", "series": ["AlN with 8 B on cation sites, in a cell of 48 formula units, stress-free: the dopants' arrangement changes", "AlN with 8 X on cation sites, in a cell of 48 formula units, with the dopants in quasi-random arrangement 4, stress-free: the element X changes", "AlN with n B on cation sites, in a cell of 48 formula units, with the dopants in quasi-random arrangement 4, stress-free: the number n changes"], "method": "Plane-wave PAW DFT in our DFT code, with static nuclei, in a neutral periodic cell of 48 formula units, Al40B8N48. Structures were searched with the learned potential PET-MAD, which also proposed the steps, and relaxed on r²SCAN+rVV10's forces at the k-point (¼, ¼, ¼). Values in r²SCAN, PBEsol and LDA are each relaxed again in that functional, on its own lattice, and HSE06's are single points on the r²SCAN+rVV10 structures. Energies, gaps and charges are taken on four k-points that include Γ, after a search for lower electronic states, which also tries spin in the main method, and in the others if the gap is narrow. A gap is between the last filled and the first empty level there, a defect's included. The smooth cutoff is centred at 570 eV, or 510 eV in HSE06. The cell's size and c/a are free, and it keeps its hexagonal or cubic shape. The cations are in one fixed quasi-random arrangement. Coordinations are Hoppe's effective ones, with their weighted bond lengths. The layered structure is the wurtzite's own cell, relaxed with each column's mean buckling held at zero, so it needn't be a minimum. Rock salt and zinc blende have a quasi-random arrangement of their own. Two cells' levels are lined up by the mean electrostatic potential at their N atoms. There is no vibrational, surface or interface energy.", "known_errors": ["The checks against measurements give mean differences, for r²SCAN+rVV10 unless another method is named. Our marks were set beforehand. A value's is in brackets, and changes between compositions or stresses have to be within 50% of their size, with 80% going the right way.", "The lattice constant a, against AlScN and GaScN films: 0.8% off on 13 values (mark 1%); the changes are 31% off; 9 of 9 go the right way. This met our marks.", "The ratio c/a, against AlScN, AlBN, GaScN and ZnMgO films: 0.9% off on 20 values (mark 1.5%); the changes are 33% off; 12 of 12 go the right way. This met our marks.", "The HSE06 gap, against AlScN, AlBN, AlYN and ZnMgO films: 12% off on 13 values (mark 10%); the changes are 39% off; 7 of 8 go the right way. This missed our marks.", "The dopant's share past which rock salt is lower than wurtzite, against where it first appears in films: 33% off on 4 values (mark 25%). This missed our marks. It's 49% against 35 to 40% in AlScN, 37% against 58% in ZnMgO, and 19% against 30% in AlCrN.", "Other dopants weren't checked, nor the effects of vacancies or strain.", "VASP's r²SCAN+rVV10 differs by 1% on 7 energies (of 339 meV per formula unit on average).", "In undoped crystals, on 33 energies (of 350 meV per formula unit on average), the differences from the RPA are 3% for r²SCAN+rVV10, 5% for r²SCAN, 9% for PBEsol, 6% for LDA and 4% for HSE06.", "A doped cell's stress-free phases are searched twice, the second time harder. So a lower form may remain.", "Another quasi-random arrangement of the dopants changed 36 energies between phases by 5% on average, and 27 meV per formula unit at most."], "energy_over_the_wurtzite_phase_meV_per_formula_unit": {"layered hexagonal (held flat)": {"r²SCAN+rVV10": 286.3, "r²SCAN": 287.7, "PBEsol": 269.5, "LDA": 277.6, "HSE06": 287.7, "methods_agree_on_the_sign": "yes"}, "rock salt": {"r²SCAN+rVV10": 413.4, "r²SCAN": 435.3, "PBEsol": 352.3, "LDA": 353.9, "HSE06": 409.4, "methods_agree_on_the_sign": "yes"}, "zinc blende": {"r²SCAN+rVV10": 41.0, "r²SCAN": 41.4, "PBEsol": 38.4, "LDA": 38.5, "HSE06": 44.9, "methods_agree_on_the_sign": "yes"}}, "lowest_of_these": {"r²SCAN+rVV10": "wurtzite", "r²SCAN": "wurtzite", "PBEsol": "wurtzite", "LDA": "wurtzite", "HSE06": "wurtzite"}, "changes": {"from": "AlN with B on 16.7% of the cation sites, stress-free", "the wurtzite phase's own energy, in meV per formula unit": {"r²SCAN+rVV10": 5.8, "r²SCAN": 5.8, "PBEsol": 6.4, "LDA": 6.5, "HSE06": 6.4, "methods_agree_on_the_sign": "yes"}, "the layered hexagonal (held flat) phase's energy over the wurtzite phase's, in meV per formula unit": {"r²SCAN+rVV10": -11.5, "r²SCAN": -10.7, "PBEsol": -11.9, "LDA": -12.5, "HSE06": -11.4, "methods_agree_on_the_sign": "yes"}, "the rock salt phase's energy over the wurtzite phase's, in meV per formula unit": {"r²SCAN+rVV10": 12.1, "r²SCAN": 8.7, "PBEsol": 13.8, "LDA": 16.1, "HSE06": 10.4, "methods_agree_on_the_sign": "yes"}, "the zinc blende phase's energy over the wurtzite phase's, in meV per formula unit": {"r²SCAN+rVV10": 0.7, "r²SCAN": 0.7, "PBEsol": -0.2, "LDA": -0.2, "HSE06": 0.4, "methods_agree_on_the_sign": "too close to tell"}, "the wurtzite phase's gap, in eV": {"r²SCAN+rVV10": 0.08, "r²SCAN": 0.08, "PBEsol": 0.07, "LDA": 0.11, "HSE06": 0.09, "methods_agree_on_the_sign": "yes"}, "the wurtzite phase's last filled and first empty levels, in eV": {"HSE06": [-0.02, 0.07]}}, "phases": {"wurtzite": {"search": "PET-MAD relaxed 51 starts, of which 51 kept this phase, and r²SCAN+rVV10 refined 2.", "r²SCAN+rVV10": {"a_A": 3.019, "c_A": 4.842, "c_over_a": 1.604, "mean_u": 0.3812, "least_and_most_buckling_of_a_column_A": [0.48, 0.7], "volume_per_cation_site_A3": 19.11, "by_element": {"Al": {"coordination": 4.0, "bond_A": 1.875, "bader_charge_e": 2.5}, "B": {"coordination": 3.9, "bond_A": 1.656, "bader_charge_e": 2.18}, "N": {"coordination": 3.7, "bond_A": 1.816, "bader_charge_e": -2.45}}}, "r²SCAN": {"a_A": 3.022, "c_A": 4.848}, "PBEsol": {"a_A": 3.025, "c_A": 4.848}, "LDA": {"a_A": 3.002, "c_A": 4.811}, "gap_eV": {"r²SCAN+rVV10": 5.07, "r²SCAN": 5.08, "PBEsol": 4.3, "LDA": 4.59, "HSE06": 5.85}}, "layered hexagonal (held flat)": {"r²SCAN+rVV10": {"a_A": 3.111, "c_A": 4.519, "c_over_a": 1.452, "mean_u": 0.5, "least_and_most_buckling_of_a_column_A": [0.0, 0.0], "volume_per_cation_site_A3": 18.94, "by_element": {"Al": {"coordination": 3.9, "bond_A": 1.885, "bader_charge_e": 2.52}, "B": {"coordination": 2.9, "bond_A": 1.527, "bader_charge_e": 2.25}, "N": {"coordination": 2.9, "bond_A": 1.743, "bader_charge_e": -2.47}}}, "r²SCAN": {"a_A": 3.11, "c_A": 4.555}, "PBEsol": {"a_A": 3.125, "c_A": 4.494}, "LDA": {"a_A": 3.104, "c_A": 4.436}, "gap_eV": {"r²SCAN+rVV10": 4.02, "r²SCAN": 4.05, "PBEsol": 3.31, "LDA": 3.48, "HSE06": 4.76}, "last_filled_and_first_empty_levels'_shifts_from_the_wurtzite_phase_eV": {"HSE06": [0.92, -0.17]}}, "rock salt": {"search": "PET-MAD relaxed 59 starts, of which 58 kept this phase, and r²SCAN+rVV10 refined 5.", "r²SCAN+rVV10": {"a_A": 4.066, "volume_per_cation_site_A3": 16.8, "by_element": {"Al": {"coordination": 5.4, "bond_A": 1.999, "bader_charge_e": 2.54}, "B": {"coordination": 3.0, "bond_A": 1.479, "bader_charge_e": 2.27}, "N": {"coordination": 3.7, "bond_A": 1.791, "bader_charge_e": -2.49}}}, "r²SCAN": {"a_A": 4.076}, "PBEsol": {"a_A": 4.071}, "LDA": {"a_A": 4.034}, "gap_eV": {"r²SCAN+rVV10": 3.66, "r²SCAN": 3.74, "PBEsol": 2.98, "LDA": 2.95, "HSE06": 4.44}, "last_filled_and_first_empty_levels'_shifts_from_the_wurtzite_phase_eV": {"HSE06": [0.65, -0.76]}}, "zinc blende": {"search": "PET-MAD relaxed 51 starts, of which 51 kept this phase, and r²SCAN+rVV10 refined 2.", "r²SCAN+rVV10": {"a_A": 4.247, "volume_per_cation_site_A3": 19.15, "by_element": {"Al": {"coordination": 4.0, "bond_A": 1.876, "bader_charge_e": 2.49}, "B": {"coordination": 3.9, "bond_A": 1.659, "bader_charge_e": 2.17}, "N": {"coordination": 3.7, "bond_A": 1.818, "bader_charge_e": -2.44}}}, "r²SCAN": {"a_A": 4.251}, "PBEsol": {"a_A": 4.254}, "LDA": {"a_A": 4.221}, "gap_eV": {"r²SCAN+rVV10": 3.73, "r²SCAN": 3.76, "PBEsol": 3.03, "LDA": 3.08, "HSE06": 4.39}, "last_filled_and_first_empty_levels'_shifts_from_the_wurtzite_phase_eV": {"HSE06": [-0.12, -1.58]}}}, "r²SCAN+rVV10_structure_of_the_wurtzite_phase": {"cell_A": [[9.056, 0.0, 0.0], [0.0, 10.457, 0.0], [0.0, 0.0, 9.684]], "fractional_positions": {"Al": "0.0041 0.0035 0.9998; 0.1784 0.2484 0.0010; 0.9981 0.1658 0.2549; 0.1689 0.4101 0.2506; 0.0020 0.0039 0.5011; 0.0016 0.1695 0.7444; 0.1719 0.4155 0.7495; 0.0059 0.5001 0.0008; 0.1756 0.7478 0.0007; 0.9948 0.6644 0.2509; 0.1740 0.9146 0.2440; 0.0004 0.4933 0.5017; 0.1693 0.7486 0.5014; 0.9986 0.6684 0.7509; 0.1734 0.9192 0.7561; 0.3401 0.1612 0.2435; 0.5033 0.4151 0.2376; 0.3344 0.0057 0.4943; 0.4959 0.2465 0.4937; 0.3364 0.1657 0.7531; 0.4969 0.4134 0.7597; 0.5002 0.7524 0.0100; 0.3417 0.6658 0.2445; 0.3348 0.4932 0.4989; 0.5021 0.7572 0.4854; 0.3385 0.6629 0.7543; 0.4985 0.9194 0.7454; 0.6517 0.0078 0.0064; 0.8238 0.2489 0.0050; 0.8234 0.4172 0.2502; 0.8308 0.2447 0.4945; 0.6602 0.1668 0.7467; 0.8299 0.4160 0.7513; 0.6584 0.5037 0.0042; 0.8271 0.7535 0.0047; 0.8200 0.9212 0.2539; 0.6625 0.5020 0.4943; 0.8292 0.7551 0.4945; 0.6641 0.6687 0.7476; 0.8272 0.9207 0.7425", "B": "0.1689 0.2496 0.5000; 0.3472 0.9970 0.0076; 0.5018 0.2397 0.0100; 0.3342 0.4903 0.0076; 0.5104 0.9269 0.2541; 0.6593 0.1581 0.2518; 0.6633 0.0046 0.4887; 0.6671 0.6757 0.2563", "N": "0.9971 0.9968 0.1932; 0.1677 0.2435 0.1889; 0.0182 0.1761 0.4491; 0.1675 0.3974 0.4465; 0.0025 0.9988 0.6947; 0.1704 0.2495 0.6753; 0.0013 0.1732 0.9396; 0.1877 0.4216 0.9463; 0.9984 0.4940 0.1935; 0.1671 0.7459 0.1911; 0.9995 0.6651 0.4437; 0.1682 0.9158 0.4376; 0.0004 0.4986 0.6958; 0.1704 0.7504 0.6972; 0.9993 0.6722 0.9449; 0.1917 0.9276 0.9533; 0.3570 0.9878 0.1825; 0.5181 0.2395 0.1814; 0.3146 0.1756 0.4397; 0.5003 0.4127 0.4304; 0.3340 0.0021 0.6851; 0.4978 0.2515 0.6856; 0.3535 0.1555 0.9568; 0.4837 0.4035 0.9590; 0.3329 0.4962 0.1731; 0.5203 0.7640 0.2056; 0.3344 0.6624 0.4367; 0.5138 0.9319 0.4233; 0.3367 0.4991 0.6892; 0.4993 0.7531 0.6824; 0.3411 0.6446 0.9520; 0.4828 0.9224 0.9433; 0.6489 0.0103 0.1995; 0.8101 0.2367 0.2015; 0.6616 0.1504 0.4248; 0.8295 0.4143 0.4416; 0.6611 0.0037 0.6643; 0.8291 0.2483 0.6888; 0.6448 0.1770 0.9429; 0.8302 0.4180 0.9463; 0.6633 0.5248 0.1969; 0.8145 0.7467 0.2009; 0.6670 0.6693 0.4214; 0.8157 0.9322 0.4470; 0.6621 0.5004 0.6906; 0.8314 0.7515 0.6872; 0.6627 0.6700 0.9383; 0.8248 0.9248 0.9407"}}, "run_times": ["one phase's search with PET-MAD, and its r²SCAN+rVV10 relaxations in our DFT code, 6 runs (96 atoms): 70 to 1,017 s each on 8 vCPUs (AMD EPYC, Intel Xeon).", "one route's r²SCAN+rVV10 relaxations and elastic bands in our DFT code, with starts and steps from PET-MAD (96 atoms): 863 s on 8 vCPUs (Intel Xeon).", "r²SCAN+rVV10 single points in our DFT code, with a search for lower electronic states and Bader charges (96 atoms): 409 s on 16 vCPUs (Intel Xeon).", "the phases, bands and saddle relaxed again in r²SCAN, in our DFT code, with steps from PET-MAD (96 atoms): 387 s on 8 vCPUs (AMD EPYC).", "r²SCAN single points in our DFT code, with a search for lower electronic states (96 atoms): 81 s on 16 vCPUs (AMD EPYC).", "the phases, bands and saddle relaxed again in PBEsol, in our DFT code, with steps from PET-MAD (96 atoms): 540 s on 8 vCPUs (Intel Xeon).", "PBEsol single points in our DFT code, with a search for lower electronic states (96 atoms): 77 s on 16 vCPUs (Intel Xeon).", "the phases, bands and saddle relaxed again in LDA, in our DFT code, with steps from PET-MAD (96 atoms): 424 s on 8 vCPUs (Intel Xeon).", "LDA single points in our DFT code, with a search for lower electronic states (96 atoms): 32 s on 16 vCPUs (AMD EPYC).", "HSE06 single points in our DFT code, with a search for lower electronic states (96 atoms): 630 s on 16 vCPUs (Intel Xeon)."]}